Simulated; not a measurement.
{"formula": "Ba2MgS2Br2", "space_group": "I4/mmm", "property": "relaxed structure and formation energy", "method": {"name": "r²SCAN+rVV10", "program": "dft"}, "notes": ["A learned potential took the relaxation's first steps, and DFT finished it. No distortion of lower symmetry was looked for, except any that an order of spins or orbitals brings, so the crystal may be unstable against one.", "The hull is built from a list of measured and predicted phases of these elements, in the same method. Most of those were relaxed by a learned potential and then loosely by DFT, which in a few left the potential's cell as it was.", "Our list of phases has no other structure of this formula, so none was compared.", "The gap in r²SCAN+rVV10 is typically 20 to 30% too narrow, by our tests."], "values": {"formation_energy_eV_per_atom": -2.259, "energy_above_hull_meV_per_atom": 22, "cohesive_energy_eV_per_atom": 4.46, "band_gap_eV": 2.92, "gap_is_direct": false, "least_direct_gap_eV": 3.31, "density_g_per_cm3": 4.29, "volume_Å3_per_atom": 28.88, "magnetic_order": "none", "dimensions_of_bonding": 3, "is_polar": false, "nearest_neighbours_Å": {"Mg–S": 2.47, "Mg–Br": 2.98, "Ba–S": 3.17}, "neighbours": {"Ba": "4 S at 3.17 Å and 5 Br (1 at 3.32 and 4 at 3.63 Å)", "Mg": "4 S at 2.47 Å and 2 Br at 2.98 Å [MgS₄Br₂ octahedron]", "S": "2 Mg at 2.47 Å (180° apart) and 4 Ba at 3.17 Å", "Br": "1 Mg at 2.98 Å and 5 Ba (1 at 3.32 and 4 at 3.63 Å)"}, "shortest_distances_of_other_pairs_Å": {"Ba–Ba": 3.98}, "lowest_mixture_of_other_formulas": [{"formula": "BaBr2", "space_group": "Pnma", "share_of_atoms": 0.429, "formation_energy_eV_per_atom": -2.556, "structure_is_from": "the Materials Project"}, {"formula": "BaS", "space_group": "Fm-3m", "share_of_atoms": 0.286, "formation_energy_eV_per_atom": -2.448, "structure_is_from": "the Materials Project"}, {"formula": "MgS", "space_group": "Fm-3m", "share_of_atoms": 0.286, "formation_energy_eV_per_atom": -1.699, "structure_is_from": "the Materials Project"}], "energy_above_that_mixture_meV_per_atom": 22}, "structure": {"cell": {"a": 4.938, "c": 16.582}, "sites": [["Ba", "4e", 0, 0, 0.3801], ["Mg", "2a", 0, 0, 0], ["S", "4c", 0, 0.5, 0], ["Br", "4e", 0, 0, 0.1797]], "relaxed_in": "r²SCAN+rVV10", "before_relaxation": {"source": "a calculated one, made by putting other elements into a structure from the Materials Project or the Crystallography Open Database and relaxing it with the learned potential PET-OMat", "space_group": "I4/mmm", "cell": {"a": 5.001, "c": 16.822}, "sites": [["Ba", "4e", 0, 0, 0.3808], ["Mg", "2a", 0, 0, 0], ["S", "4c", 0, 0.5, 0], ["Br", "4e", 0, 0, 0.1797]]}}, "notes_on_the_results": {"notes": ["Through its 4 S and 5 Br, Ba shares faces with 5 Ba and 4 Mg, edges with 4 Ba, and corners with 8 Ba and 1 Mg. Through its 4 S and 2 Br, Mg shares faces with 8 Ba, and corners with 2 Ba and 4 Mg (Mg–S–Mg 180°).", "The formation energy is relative to bcc Ba, hcp Mg, orthorhombic S₈ and solid Br₂.", "No moments survive from a start with parallel spins.", "The band gap is indirect, from the zone-boundary point k = (0.5, 0.5, 0) to the zone-boundary point k = (0, 0, 1). The least direct gap lies at the zone-boundary point k = (0, 0, 1). Here k is in the reciprocal axes of the conventional cell."], "on_the_method": {"known_error": "On compounds with a large volume per atom in our tests, it missed measured formation enthalpies by 0.06 eV per atom and volumes by 1.7% on average. Its competing phases and elements may have used any of our builds. Put on one zero, their energies agreed within 0.13 meV per atom in nine of ten, but about one magnetic run in fifty ended in another state."}}, "run_times": {"relaxation_and_ground_state": ["The learned potential PET-MAD, first guess at the structure, which DFT may not use (7 atoms): 8 s on 4 vCPUs (AMD EPYC).", "r²SCAN+rVV10 single point, 2 runs (7 atoms): 6 s (75 k-points, spin-polarised) and 8 s (243 k-points) on 4 vCPUs (Intel Xeon).", "r²SCAN+rVV10 relaxation (7 atoms, 75 k-points, 5 steps): 10 s on 4 vCPUs (Intel Xeon).", "r²SCAN+rVV10 single point with band energies, 2 runs (7 atoms, 75 k-points): 9 s (bands at 34 k-points) and 21 s (bands at 51 k-points) on 4 vCPUs (Intel Xeon).", "Together these used 4.1 vCPU-minutes."]}}